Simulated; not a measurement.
{"formula": "B4C", "space_group": "Cm", "property": "the electronic and static permittivities, Born charges and optical vibrations at Γ", "method": {"name": "the dielectric response, starting from the crystal as relaxed in HSEsol", "program": "our DFT code", "run_in": "HSEsol", "as_run": ["Our DFT code calculated the response to a field and the vibrations at Γ by perturbation theory in HSEsol, for the relaxed crystal. The force constants come from a coarser k-mesh than usual, and are corrected by the change that r²SCAN shows between the two."], "by_quantity": ["birefringence: HSEsol, of the electrons alone, at long wavelengths; in size", "refractive index: HSEsol, of the electrons alone, at long wavelengths"], "in_general": "Perturbation theory gives the electronic permittivity and, except in most magnets, the Born charges. Where it can't take the ground state's functional, another stands in. Harmonic vibrations give the ions' part. Against measurements, r²SCAN's electronic permittivity was typically 5% off (HSE06's 2%), at worst 31% high or 66% low, and the top frequency 3%. Across 120 crystals, r²SCAN's static permittivity was typically 4% off below 20, and 21% above. Our DFT code gives the electrons' response and force constants. A repeat uses VASP. Our own scripts take slopes where runs give only forces or Berry phases, impose symmetry and sum rules, find the modes, and apply Gonze and Lee's formulas.", "caveats": ["Real boron carbide has mostly B₁₁C icosahedra and C–B–C chains, and is rhombohedral because the C takes different places in different icosahedra. In this ordered monoclinic model it always takes the same."]}, "notes": ["Our DFT code calculated the response to a field and the vibrations at Γ by perturbation theory in HSEsol, for the relaxed crystal. The force constants come from a coarser k-mesh than usual, and are corrected by the change that r²SCAN shows between the two."], "values": {"electronic_permittivity": 6.54, "static_permittivity": 7.7, "refractive_index": 2.557, "birefringence": 0.032, "lowest_optical_vibration_at_Γ_in_cm⁻¹": 378, "highest_vibration_at_Γ_without_the_longitudinal_shift_in_cm⁻¹": 1630, "highest_vibration_at_Γ_with_the_longitudinal_shift_in_cm⁻¹": 1662}, "structure": {"cell": {"a": 8.707, "b": 5.563, "c": 5.012, "beta": 118.77}, "sites": [["B", "2a", 0, 0, 0], ["B", "2a", 0.185, 0, 0.6578], ["B", "2a", 0.383, 0, 0.6314], ["B", "2a", 0.6937, 0, 0.8079], ["B", "4b", 0.0246, 0.1624, 0.3245], ["B", "4b", 0.1325, 0.2566, 0.1182], ["B", "4b", 0.2506, 0.2543, 0.5143], ["B", "4b", 0.356, 0.1608, 0.3035], ["C", "2a", 0.1962, 0, 0.9954], ["C", "2a", 0.5721, 0, 0.9235], ["C", "2a", 0.8181, 0, 0.7004]], "relaxed_in": "HSEsol", "starting_structure": "a calculated one from the Materials Project"}, "notes_on_the_results": {"notes": ["Electronic permittivity ε∞, with the ions held: 6.59 along b, and from 6.43 to 6.59 in the plane of a and c, with a mean of 6.54. Well below the gap and above the vibrations, the mean gives a refractive index of 2.557, and the birefringence is 0.032.", "Born charges in e, as means over directions, with their range over an element's sites: B −0.20 to +2.44, C −1.87 to −0.70.", "Static permittivity, with the ions free and the cell held: 8.07 along b, and from 6.98 to 7.92 in the plane of a and c, with a mean of 7.65. Of the 1.12 that the ions add to the mean, 0.31 comes from the vibration at 378 cm⁻¹ (kinetic energy 94% B) and 0.30 from that at 415 cm⁻¹ (98% B). The polar vibrations' mean frequency, weighted by what each adds and taken over inverse squares, is 499 cm⁻¹.", "Optical vibrations at Γ, without the longitudinal shift, run from 378 to 1630 cm⁻¹, and number 42. The lowest one's kinetic energy is 94% B, and the highest one's 64% B and 36% C. With the field that a long polar wave brings, the highest frequency in any direction is 1662 cm⁻¹."]}, "run_times": {"this_calculation": ["Our DFT code, HSEsol DFPT Γ-point phonons with their ground state (15 atoms, 36 k-points): 25 min on 16 vCPUs (Intel Xeon).", "Our DFT code, r²SCAN DFPT Γ-point phonons with their ground state, 2 runs (15 atoms): 55 s (36 k-points) and 1.9 min (80 k-points) on 16 vCPUs.", "Our DFT code, HSEsol single point (15 atoms, 24 k-points): 17 s on 16 vCPUs (Intel Xeon).", "Our DFT code, HSEsol DFPT permittivity and Born charges with their ground state (15 atoms, 24 k-points): 60 s on 16 vCPUs (AMD EPYC).", "Our DFT code, HSEsol DFPT permittivity and Born charges with their ground state (15 atoms, 105 k-points, 288-point k-mesh for the field's response in a reduced basis, 3×3×3 k-mesh for the exact exchange in that response): 23 min on 32 vCPUs (Intel Xeon).", "Together these used 20 vCPU-hours."]}}